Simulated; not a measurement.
{"formula": "La3Ag3Ga8", "space_group": "Immm", "property": "optical response and colour of a metal", "method": {"name": "r²SCAN", "program": "dft", "known_error": "In our tests on 21 metals, its reflectance near 633 nm missed the measured one by 4 percentage points in the median, but by 19 to 28 in copper, TiN and AuAl₂, and in an earlier test by 38 in VN."}, "notes": ["The spectrum is that of independent particles, without local fields or spin–orbit coupling. The free electrons' damping isn't calculated, but taken as 0.1 eV. The transitions between bands are smeared by 0.1 eV, and their lifetimes, which would smooth peaks and dips, are left out.", "A reflectance is a flat surface's at normal incidence, and the colour is that of its mirror reflection in daylight. They and ε are means over polarisations. The film is free-standing and has that mean ε, and the sunlight is AM1.5G. The sphere is far smaller than the wavelength, and a value for a range is a mean over photon energy.", "r²SCAN puts the filled d bands of Ag too high, so any transitions from them begin too low, in a true metal by some tenths of an eV. r²SCAN misplaces the f levels of La, so the transitions from or to them are unreliable.", "The lowest plasmon is taken as the first energy at which ε₁ rises through zero with an ε₂ under 2, or under 5 if that zero is sharp. The strongest peak of energy loss can lie far higher. Over 8 eV ε₁ often grazes zero, so the plasmon can be many eV wide, and another zero could have counted. Its energy hasn't been tested against measurement."], "structure": {"cell": {"a": 4.454, "b": 9.522, "c": 13.519}, "sites": [["La", "2a", 0, 0, 0], ["La", "4i", 0, 0, 0.3016], ["Ag", "2d", 0.5, 0, 0.5], ["Ag", "4h", 0, 0.1977, 0.5], ["Ga", "8l", 0, 0.278, 0.1447], ["Ga", "8l", 0, 0.3658, 0.3405]], "relaxed_in": "r²SCAN", "starting_structure": "a calculated one from the Alexandria database"}, "values": {"unscreened_plasma_energy_of_free_electrons_eV": 2.77, "least_unscreened_plasma_energy_over_polarisations_eV": 2.15, "polarisation_of_plasmon_and_onset": "along c", "lowest_plasmon_eV": 13.25, "interband_onset_eV": null, "reflectance_percent": {"450 nm": 61, "550 nm": 60, "633 nm": 59, "650 nm": 59}, "permittivity_at_633_nm": {"ε1": 0.9, "ε2": 28}, "interband_ε2": {"0.5 eV": 49, "0.75 eV": 50, "1 eV": 37, "1.25 eV": 34, "1.5 eV": 38, "2 eV": 28, "3 eV": 18, "5 eV": 6.4}, "colour_CIELAB": {"L*": 82, "a*": -1, "b*": -2, "C*": 2}, "sunlight_absorbed_by_an_opaque_piece_percent": 39, "daylight_through_a_10_nm_film_percent": 15, "width_of_hyperbolic_range_eV": 0.0, "absorption_of_a_small_sphere_in_water_um2_per_um3": {"400 to 700 nm": 11, "700 to 1350 nm": 3.6}, "mean_interband_ε2_from_800_to_2500_nm": 41}, "ground_state": {"method": "r²SCAN", "program": "dft", "energy_above_hull_meV_per_atom": 33, "magnetic_order": "none"}, "notes_on_the_results": {"notes": ["The free electrons' plasma energy is 2.77 eV (3.0 along a, 2.1 along b and 3.0 along c). The plasmon is given for light polarised along c, where the crystal conducts best. That polarisation's ε₁ first rises through zero at 0.42 eV, but with an ε₂ of 59 that is too damped to count as a plasmon. The lowest zero that is sharp, or has little loss, is the plasmon at 13.25 eV.", "For light polarised along c, the ε₂ of the transitions between bands is already over 1 at 0.3 eV, the lowest energy that is looked at, so no onset is given. A clear window, in which it stays under 1 just above the plasmon, is looked for only where the plasmon lies under 5 eV.", "At 633 nm, by axis, ε is −1.4 + 30i along a, 3.3 + 28i along b and 0.74 + 27i along c. Depending on the polarisation, it reflects 61% along a, 57% along b and 58% along c, a contrast of 3 points by the unrounded values.", "The absorption of a small sphere of it in water has no strong, clear peak between 0.5 and 5 eV, but rises to 84 μm² per μm³ by 5 eV. The sphere's plasmon needs ε₁ near −3.5 and a small ε₂.", "From 1.73 eV to 2.27 eV, ε₁ is negative for one polarisation and positive for another, and that is the widest of several such stretches. But to count as hyperbolic it has to be larger in size than ε₂ in both, and no such range is 0.05 eV wide. Within that stretch it comes nearest at 2.00 eV, where ε is −1.4 + 29i along a, 3.0 + 28i along b and 0.86 + 27i along c."]}, "run_times": {"this_property": ["r²SCAN single point with independent-particle optics (14 atoms, 288 k-points, 144-point k-mesh for the optics, 216 bands, k·p interpolation between the k-points): 67 s on 16 vCPUs (AMD EPYC)."]}}